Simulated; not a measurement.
{"formula": "Pd4AgSe", "space_group": "P2_1/m", "property": "Bader charges", "method": {"name": "r²SCAN, with Bader's analysis of the density", "program": "our DFT code", "known_error": "In our tests on over 100 crystals, our DFT code's and VASP's mean charges of an element differed by 0.01 e in the median, and by about 0.3 e at most, in perchlorates, where our DFT code's match a calculation with all the electrons."}, "notes": ["Sites are numbered by element in the order of the structure's list, and are given only where an element's atoms differ by 0.05 e or more.", "A Bader charge is not an oxidation state: in a salt it's usually smaller, and in an alloy it also counts how the atoms share the space.", "Our own script averages the atoms' charges, and gives any maximum of the density on a bond between two like atoms of a non-metal or metalloid to those atoms.", "Electrons between the atoms, as in an electride, count as an atom's unless the density has a maximum there."], "values": {"mean_charges_e": {"Pd": -0.02, "Ag": 0.17, "Se": -0.07}, "charges_of_unlike_sites_e": {"Pd1": 0.02, "Pd2": -0.04, "Pd3": -0.04}, "mean_basin_volumes_Å3": {"Pd": 16.4, "Ag": 16.4, "Se": 18.1}}, "structure": {"cell": {"a": 4.862, "b": 5.709, "c": 7.222, "beta": 92.24}, "sites": [["Pd", "2a", 0, 0, 0], ["Pd", "2e", 0.1953, 0.25, 0.6828], ["Pd", "4f", 0.2951, 0.0079, 0.3616], ["Ag", "2e", 0.8007, 0.25, 0.3155], ["Se", "2e", 0.6048, 0.25, 0.8933]], "relaxed_in": "r²SCAN", "starting_structure": "a calculated one from the Alexandria database"}, "ground_state": {"method": "r²SCAN", "program": "our DFT code", "energy_above_hull_meV_per_atom": 47, "magnetic_order": "none"}, "run_times": {"this_property": ["Our DFT code, r²SCAN single point with Bader charges (12 atoms, 420 k-points): 33 s on 16 vCPUs (Intel Xeon)."]}}